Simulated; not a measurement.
{"formula": "Sr2ScGaO5", "space_group": "Ima2", "property": "vacancy", "of": {"defect": "O vacancy", "site": ["O", "8c", 0.1441, 0.0663, 0.4721], "charge": 0}, "method": {"name": "r²SCAN supercell, relaxed in a fixed cell", "program": "dft", "known_error": "In 25 pure metals the vacancy's energy was 0.3 eV from the measured one on average and up to 1.1 eV off, and O's in twelve oxides 0.8 eV and up to 1.9; no alloy or metallic compound was checked, and of magnetic compounds only two oxides, whose O vacancies were 0.3 and 0.9 eV too high."}, "notes": ["It is in a supercell of 90 atoms that repeats every 11.8 Å.", "In the compound the chemical potential of O is at most its element's, and wherever it is lower, the vacancy costs less by as much.", "Only the neutral defect was calculated, though in a crystal with a gap a charged one may cost less.", "An element's sites are numbered in the order in which the structure lists them.", "The remaining notes are on the crystal's structure and ground state.", "The gap in r²SCAN is typically 20 to 30% too narrow, by our tests."], "structure": {"cell": {"a": 15.112, "b": 5.925, "c": 5.697}, "sites": [["Sr", "8c", 0.1116, 0.0205, 0], ["Sc", "4a", 0, 0, 0.4937], ["Ga", "4b", 0.25, 0.5722, 0.0238], ["O", "4b", 0.25, 0.6592, 0.3447], ["O", "8c", 0.012, 0.7465, 0.2459], ["O", "8c", 0.1441, 0.0663, 0.4721]], "relaxed_in": "r²SCAN", "starting_structure": "a calculated one from the Materials Project"}, "values": {"formation_energy_with_its_atom_put_in_its_element_eV": 4.58, "the_same_with_no_atom_moved_eV": 5.3, "element_as": "O₂ molecules", "change_of_net_moment_muB": 0.0}, "ground_state": {"method": "r²SCAN", "program": "dft", "energy_above_hull_meV_per_atom": 0, "magnetic_order": "none"}, "notes_on_the_results": {"notes": ["Of the sites that DFT relaxed, the cheapest is O3.", "Relaxing moves the nearest atom, Ga, by 0.23 Å inwards.", "The crystal's gap in r²SCAN is 3.44 eV, and the vacancy leaves 2.0 electrons in it, about 1.0 eV above the valence band.", "A learned potential (PET-OMat) gave DFT its first guesses, and found no other low minimum by pushing the atoms around this vacancy. Also relaxed: O1, 0.42 eV higher (its largest move is Ga's 0.30 Å, its shortest new contact is Ga–Ga at 2.94 Å and its highest filled level lies about 0.5 eV above the valence band); O2, 2.48 eV higher (its largest move is Sr's 0.08 Å and its highest filled level lies about 3.1 eV above the valence band)."]}, "run_times": {"this_property": ["The learned potential PET-OMat, relaxations of a supercell with a vacancy (89 atoms, 3 defect positions): 53 s on 16 vCPUs (AMD EPYC).", "r²SCAN relaxation in a fixed cell, 5 runs (4 k-points): from 24 s (90 atoms, 4 steps) to 33 s (89 atoms, 6 steps) on 16 vCPUs (AMD EPYC), summing to 2.5 min.", "r²SCAN single point, 12 runs (89 atoms): from 17 s (4 k-points) to 63 s (16 k-points) on 16 vCPUs (AMD EPYC), summing to 6.5 min.", "r²SCAN single point, 2 runs (18 atoms): 10 s (20 k-points) and 20 s (80 k-points) on 4 vCPUs (AMD EPYC).", "Together these used 2.7 vCPU-hours.", "Its runs, timed or not, include those on the perfect crystal, but not any shared ones behind its element's energy."]}}